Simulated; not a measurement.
{"formula": "YWB4", "space_group": "Pbam", "property": "Bader charges", "method": {"name": "r²SCAN, with Bader's analysis of the density", "program": "our DFT code", "known_error": "In our tests on over 100 crystals, our DFT code's and VASP's mean charges of an element differed by 0.01 e in the median, and by about 0.3 e at most, in perchlorates, where our DFT code's match a calculation with all the electrons."}, "notes": ["Sites are numbered by element in the order of the structure's list, and are given only where an element's atoms differ by 0.05 e or more.", "A Bader charge is not an oxidation state: in a salt it's usually smaller, and in an alloy it also counts how the atoms share the space.", "Our own script averages the atoms' charges, and gives any maximum of the density on a bond between two like atoms of a non-metal or metalloid to those atoms.", "The values leave out spin–orbit coupling.", "The remaining notes are on the crystal's structure and ground state.", "In an intermetallic compound, boride, carbide or silicide of a transition metal, the gap in r²SCAN can be too wide as well as too narrow."], "structure": {"cell": {"a": 6.03, "b": 11.652, "c": 3.62}, "sites": [["Y", "4g", 0.1272, 0.1494, 0], ["W", "4g", 0.1297, 0.4161, 0], ["B", "4h", 0.024, 0.693, 0.5], ["B", "4h", 0.1136, 0.5472, 0.5], ["B", "4h", 0.1341, 0.9681, 0.5], ["B", "4h", 0.214, 0.8139, 0.5]], "relaxed_in": "r²SCAN", "starting_structure": "a calculated one from the Materials Project"}, "values": {"mean_charges_e": {"Y": 1.77, "W": 0.78, "B": -0.64}, "charges_of_unlike_sites_e": {"B1": -0.61, "B2": -0.68, "B3": -0.59, "B4": -0.66}, "mean_basin_volumes_Å3": {"Y": 12.8, "W": 13.9, "B": 9.2}}, "ground_state": {"method": "r²SCAN", "program": "our DFT code", "energy_above_hull_meV_per_atom": 0, "magnetic_order": "none"}, "run_times": {"this_property": ["Our DFT code, r²SCAN single point with Bader charges (24 atoms, 162 k-points): 13 s on 16 vCPUs (AMD EPYC)."]}}